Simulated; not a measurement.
{"formula": "Rb2NaZnCl5", "space_group": "Cmc2_1", "property": "refractive index and optical absorption", "method": {"name": "r²SCAN+rVV10 by independent particles, moved to HSE06's gap, without excitons, local fields, phonons or spin–orbit coupling", "program": "dft", "known_error": "In our tests on 54 crystals with direct gaps over 1.2 eV, it missed the refractive index measured below the gap by 3% on average, while Abbe numbers were about a quarter too high, and absorption near the edge was often only half the measured."}, "notes": ["The onsets rest on HSE06's gap, which is too narrow in such halides, and leave out excitons, which lower a real edge and so take back part of that error. In our tests on five, that gap lay from 1.5 eV under the measured edge of absorption to 0.3 above it.", "The remaining notes are on the crystal's structure and ground state.", "The gap of a halide in r²SCAN+rVV10 is typically 25 to 35% too narrow, by our tests."], "structure": {"cell": {"a": 4.044, "b": 18.296, "c": 13.4}, "sites": [["Rb", "4a", 0, 0.1223, 0], ["Rb", "4a", 0, 0.1398, 0.3627], ["Na", "4a", 0, 0.214, 0.6556], ["Zn", "4a", 0, 0.4422, 0.2531], ["Cl", "4a", 0, 0.0425, 0.6655], ["Cl", "4a", 0, 0.2972, 0.0253], ["Cl", "4a", 0, 0.322, 0.3002], ["Cl", "4a", 0, 0.3598, 0.6794], ["Cl", "4a", 0, 0.5017, 0.3987]], "relaxed_in": "r²SCAN+rVV10", "starting_structure": "a calculated one from the Alexandria database"}, "values": {"refractive_index_at_long_wavelengths": 1.63, "electronic_permittivity": 2.65, "refractive_index_at_589_nm": 1.65, "refractive_index_at_589_nm_by_polarisation": {"along a": 1.65, "along b": 1.64, "along c": 1.65}, "birefringence_at_long_wavelengths": 0.01, "birefringence_at_589_nm": 0.011, "abbe_number": 47, "onset_of_direct_absorption_at_1_per_μm_eV": 5.03, "onset_above_band_gap_eV": 0.32, "onset_of_direct_absorption_at_10_per_μm_eV": 7.3, "direct_absorption_at_589_nm_per_μm": 0, "efficiency_of_an_ideal_solar_cell_0.5_μm_thick_by_direct_absorption_percent": 0.0}, "ground_state": {"method": "r²SCAN+rVV10", "program": "dft", "energy_above_hull_meV_per_atom": 59, "magnetic_order": "none"}, "notes_on_the_results": {"notes": ["Every transition is moved up by 0.94 eV, which makes the least direct gap 4.71 eV, as in HSE06. That is also its band gap.", "The transition across r²SCAN+rVV10's least direct gap, at Γ, is weak: its Kane energy 2|p|²/m is 0.13 eV, as a mean over polarisations (0.39 along a, 0.00 along b and 0.00 along c). The first transition at that point whose mean Kane energy is 1 eV or more lies 1.27 eV higher.", "Direct absorption that is under 1 per μm, but can still matter in a thick piece, begins at the least direct gap of 4.71 eV.", "Some polarisation reaches 1 per μm at 4.98 eV, and at 5.75 eV all of them do, a spread of 0.77 eV. By axis, it is first reached at 5.75 eV along a, 4.98 eV along b and 5.14 eV along c.", "Up to 12 eV, the mean ε₂, smoothed by 0.1 eV, has peaks of 0.49 at 6.4 eV and 3.8 at 9.7 eV."]}, "run_times": {"this_property": ["HSE06 single point with band energies (18 atoms, 10 k-points, bands at 4 k-points): 32 s on 16 vCPUs (Intel Xeon).", "r²SCAN+rVV10 single point with independent-particle optics (18 atoms, 40 k-points, 20-point k-mesh for the optics, 163 bands, k·p interpolation between the k-points): 3.0 min on 4 vCPUs (Intel Xeon).", "r²SCAN+rVV10 single point with independent-particle optics (18 atoms, 40 k-points, 1 k-point for the optics, 44 empty bands): 1.8 min on 4 vCPUs (Intel Xeon).", "Together these used 28 vCPU-minutes."]}}